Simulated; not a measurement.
{"what": "The passage of one Ta atom through monolayer 1H-MoSe₂ with no defect.", "series": ["Metals through monolayer 1H-MoSe₂ with no defect (the metal changes)", "Ta through openings in monolayer 1H-MoSe₂ (the opening changes)", "Ta through sheets with no defect (the sheet changes)"], "method": "Plane-wave PAW DFT in our DFT code, with a smooth cutoff about 450 eV, Gaussian smearing of 0.01 eV, a dipole correction and a search for lower electronic states at each minimum and top. Structures, and every value that names no other method, are from r²SCAN+rVV10 on Γ alone, at its own lattice constant. The values of HSE06+rVV10, rev-vdW-DF2, RPBE are single points at those structures, and not their own minima or saddles. HSE06's rVV10 has our DFT code's own fitted damping. RPBE has no dispersion. Each value under energies includes the change that r²SCAN+rVV10 gave on a Γ-centred 3×3 k-mesh. The periodic cell is neutral, with one guest, and the sheet free-standing, with no substrate, metal film or field. Energies are static, with no zero-point or thermal terms, and with collinear spin and no spin–orbit coupling.", "search": "The learned potential PET-MAD-S 1.6 proposed the structures: it dropped the atom on up to ten spots of each face (or of one, where they're alike) and put it at 16 random places in the sheet, all within 2.5 Å of the cell's middle, and relaxed 7 ways through, of which 1 had its minima relaxed in DFT. The minima and tops given here were then relaxed in r²SCAN+rVV10, with every atom free and the cell fixed, the tops by a climbing elastic band. The atom was also dropped on any of the usual sites that those lacked in r²SCAN+rVV10 itself. The path is the lowest over all those hops, which may be joined through copies by symmetry. Hops that looked far lower than the highest weren't climbed. No path was tried on which the atom stays behind in place of one of the sheet's, so a lower route may exist. As the faces are alike, r²SCAN+rVV10 also climbed a band, with no proposal, from one or more of the stops on the lowest path found until then to the same stop turned over, so that the way out could be a copy of the way in.", "lab_check": "The barriers are unchecked, as we found no measured one for a metal's passage through a known opening. Against related measurements, mostly on supported sheets or bulk crystals, r²SCAN+rVV10 missed two of our marks. Taking a top under the free atom's energy plus 0.3 eV as passable, it gave 4 of 5 reported outcomes (3 of them inferred with DFT's help), but not the only one that was blocked, Au at bilayer silica. For K on graphene it gave a binding 46% (0.46 eV) stronger, and a height just over 7% lower, than those on graphite, against marks of 25% and 7%. It met our marks on 6 bond lengths in graphene's holes (1.2% off on average; 4 are EXAFS fits of N-doped carbon powders) and on adatoms' sites and magnetism (5 of 6 right, but not Co's site).", "known_errors": "The search can miss a lower path or minimum. A second one, with other random starts and twice the effort, moved 5 of 58 random cases' barriers by over 0.1 eV: one down by 0.4 eV (53%), and four up by 8 to 14%. Another learned potential led DFT to a barrier over 0.1 eV lower in 2 of 27 (by 4 to 5%), and to such a deeper minimum in 1 of 28 (by 7% of its binding). Cells about twice as large moved 10 barriers by 0.05 eV on average (1.5% of their mean, but 45% of the smallest), and their binding energies by up to 7%, though the cases that depend most on the k-mesh weren't among them. In 4 cases VASP, on the same structures, differed by up to 0.02 eV in the barrier (at most 8%) and up to 0.13 eV in the binding energy (29% of that one).", "definitions": "A minimum counts if the guest has pulled none of the sheet's atoms from its place, or else only where no other was found. A landing is the lowest such one that an atom dropped from that side relaxed into, which can lie within the sheet, or at which the proposed paths stopped at over 2.2 Å from the middle on that side, if the way from there has the same top. A barrier is the path's top over that landing, so it leaves out the energy to get away again afterwards. The binding energy is the free atom's and the empty sheet's, less that of the deepest minimum that counts, which needn't lie on the path. A height is over the sheet's middle plane, as that lies about the atom. The solid metal is bcc Ta.", "doubts": ["Some of these results are doubtful; see the notes after them."], "empty_sheet": {"cell": "Mo27Se54", "unstrained_lattice_constant_A": 3.304, "faces_are_alike": true, "widest_straight_channel_radius_to_the_nuclei_A": 1.91, "cell_moment_muB": {"r²SCAN+rVV10": 0.0, "HSE06+rVV10": 0.0, "rev-vdW-DF2": 0.0, "RPBE": 0.0}, "highest_filled_and_lowest_empty_level_from_the_upper_vacuum_eV": {"r²SCAN+rVV10": [-5.58, -4.01], "HSE06+rVV10": [-5.81, -3.87]}}, "free_atom_moment_muB": {"r²SCAN+rVV10": 3.0, "HSE06+rVV10": 3.0, "rev-vdW-DF2": 3.0, "RPBE": 3.0}, "outcome": "A trap lies on the path, out of which the atom has to climb about 3.1 eV in r²SCAN+rVV10, more than the barrier from above. In r²SCAN+rVV10 the cell's moment is 5 μB at the upper landing and 3 at the top, so the barrier assumes that the spin changes freely on the way. In its deepest minimum the guest has opened a bond of the sheet, and pushed one Mo 1.6 Å from its site. That minimum still counts, as each atom keeps at least half of its bonds.", "energies": {"barrier_from_above_eV": {"r²SCAN+rVV10": 0.32, "HSE06+rVV10": 0.25, "rev-vdW-DF2": 0.21, "RPBE": 0.28}, "binding_energy_eV": {"r²SCAN+rVV10": 4.24, "HSE06+rVV10": 4.95, "rev-vdW-DF2": 4.04, "RPBE": 2.95}, "top_over_the_free_atom_eV": {"r²SCAN+rVV10": -2.19, "HSE06+rVV10": -2.14, "rev-vdW-DF2": -2.12, "RPBE": -1.42}, "top_over_the_deepest_minimum_eV": {"r²SCAN+rVV10": 2.04, "HSE06+rVV10": 2.8, "rev-vdW-DF2": 1.91, "RPBE": 1.53}, "deepest_minimum_over_the_solid_metal_eV": {"r²SCAN+rVV10": 4.07}, "top_over_the_solid_metal_eV": {"r²SCAN+rVV10": 6.11}}, "agreement": {"barrier_from_above": "The 4 functionals span 0.11 eV (34% of r²SCAN+rVV10's value), and agree on the sign.", "binding_energy": "The 4 functionals span 2.00 eV (47% of r²SCAN+rVV10's value), and agree on the sign.", "top_over_the_free_atom": "The 4 functionals span 0.77 eV (35% of r²SCAN+rVV10's value), and agree on the sign."}, "landing_from_above": {"height_A": 3.15, "nearest_neighbours_A": {"Se": [2.49, 2.49, 2.49], "Mo": [3.15]}, "guest_hirshfeld_moment_muB": 2.72, "guest_bader_charge_e": 0.85, "largest_move_of_a_sheet_atom_A": 0.16, "cell_moment_muB": {"r²SCAN+rVV10": 5.0, "HSE06+rVV10": 5.0, "rev-vdW-DF2": 5.0, "RPBE": 5.0}, "highest_filled_and_lowest_empty_level_from_the_upper_vacuum_eV": {"r²SCAN+rVV10": [-4.55, -3.94], "HSE06+rVV10": [-4.69, -3.74]}}, "deepest_minimum": {"height_A": -0.0, "nearest_neighbours_A": {"Se": [2.5, 2.5, 2.65, 2.65, 2.75, 2.75], "Mo": [2.55, 2.62, 2.71]}, "guest_hirshfeld_moment_muB": 0.14, "guest_bader_charge_e": 1.44, "sheet_bonds_opened": ["Mo–Se from 2.53 to 4.14 Å", "Mo–Se from 2.53 to 4.14 Å"], "sheet_bonds_made": ["Mo–Se from 4.16 to 2.64 Å", "Mo–Se from 4.16 to 2.64 Å"], "largest_move_of_a_sheet_atom_A": 1.58, "cell_moment_muB": {"r²SCAN+rVV10": 1.0, "HSE06+rVV10": 1.0, "rev-vdW-DF2": 1.0, "RPBE": 1.0}, "highest_filled_and_lowest_empty_level_from_the_upper_vacuum_eV": {"r²SCAN+rVV10": [-5.02, -4.49], "HSE06+rVV10": [-5.29, -4.41]}}, "top_of_the_path": {"height_A": 2.9, "nearest_neighbours_A": {"Se": [2.39, 2.46, 2.46], "Mo": [2.92]}, "guest_hirshfeld_moment_muB": 1.91, "guest_bader_charge_e": 1.03, "largest_move_of_a_sheet_atom_A": 0.49, "cell_moment_muB": {"r²SCAN+rVV10": 3.0, "HSE06+rVV10": 5.0, "rev-vdW-DF2": 3.0, "RPBE": 3.0}, "highest_filled_and_lowest_empty_level_from_the_upper_vacuum_eV": {"r²SCAN+rVV10": [-4.77, -4.3], "HSE06+rVV10": [-4.95, -4.12]}, "energy_of_bending_the_sheet_alone_eV": 1.11}, "lower_minimum_with_an_atom_of_the_sheet_out_of_its_place": {"under_the_deepest_that_counts_eV": 1.03, "height_A": 1.99, "from_the_axis_A": 1.14, "nearest_neighbours_A": {"Se": [2.32, 2.63, 2.63], "Mo": [2.67, 2.67, 3.21]}, "sheet_bonds_opened": ["Mo–Se from 2.53 to 4.58 Å", "Mo–Se from 2.53 to 4.58 Å", "Mo–Se from 2.53 to 4.09 Å"]}, "path": {"about": "From above to below, in r²SCAN+rVV10, without the finer mesh. Energies count from the landing from above, and the images' include the smearing's entropy.", "steps": [{"minimum_eV": 0.0, "height_A": 3.15, "nearest_neighbours_A": {"Se": [2.49, 2.49, 2.49], "Mo": [3.15]}}, {"hop": "a copy of another by symmetry", "top_eV": 0.32, "images_height_A": [3.15, 2.9, 2.03, 1.69, 1.66], "images_eV": [0.0, 0.32, -0.34, -1.5, -0.83], "images_cell_moment_muB": [5.0, 3.0, 1.0, 1.0, 1.0], "its_dips_relaxed": [{"minimum_eV": -2.8, "height_A": 1.99, "nearest_neighbours_A": {"Se": [2.32, 2.63, 2.63], "Mo": [2.66, 2.67, 3.21]}}]}, {"minimum_eV": -0.83, "height_A": 1.66, "nearest_neighbours_A": {"Mo": [2.39, 3.0, 3.02], "Se": [2.42, 2.42, 2.67, 2.72]}}, {"hop": "a copy of another by symmetry", "top_eV": -0.46, "images_height_A": [1.66, 1.29, 1.04, 0.86, 0.64], "images_eV": [-0.83, -0.46, -0.65, -0.75, -0.9], "images_cell_moment_muB": [1.0, 1.0, 1.0, 1.0, 1.0]}, {"minimum_eV": -0.9, "height_A": 0.64, "nearest_neighbours_A": {"Se": [2.46, 2.49, 2.71, 2.83, 2.87, 2.89], "Mo": [2.57, 2.69, 2.74]}}, {"hop": "climbed", "top_eV": -0.75, "images_height_A": [0.64, 0.31, 0.14, 0.09, -0.08, -0.12, -0.24, -0.4, -0.64], "images_eV": [-0.9, -0.76, -0.8, -0.99, -1.03, -0.84, -0.75, -0.82, -0.9], "images_cell_moment_muB": [1.0, 1.0, 1.0, 1.0, 1.0, 1.0, 1.0, 1.0, 1.0], "its_dips_relaxed": [{"minimum_eV": -1.03, "height_A": 0.08, "nearest_neighbours_A": {"Mo": [2.45, 2.48, 2.49], "Se": [2.54, 2.55, 2.55, 2.61, 2.62, 2.64]}}]}, {"minimum_eV": -0.9, "height_A": -0.64, "nearest_neighbours_A": {"Se": [2.46, 2.49, 2.71, 2.83, 2.87, 2.89], "Mo": [2.57, 2.69, 2.74]}}, {"hop": "climbed", "top_eV": -0.46, "images_height_A": [-0.64, -0.86, -1.04, -1.29, -1.66], "images_eV": [-0.9, -0.75, -0.65, -0.46, -0.83], "images_cell_moment_muB": [1.0, 1.0, 1.0, 1.0, 1.0]}, {"minimum_eV": -0.83, "height_A": -1.66, "nearest_neighbours_A": {"Mo": [2.39, 3.0, 3.02], "Se": [2.42, 2.42, 2.67, 2.72]}}, {"hop": "climbed", "top_eV": 0.32, "images_height_A": [-1.66, -1.69, -2.03, -2.9, -3.15], "images_eV": [-0.83, -1.5, -0.34, 0.32, 0.0], "images_cell_moment_muB": [1.0, 1.0, 1.0, 3.0, 5.0], "its_dips_relaxed": [{"minimum_eV": -2.8, "height_A": -1.99, "nearest_neighbours_A": {"Se": [2.32, 2.63, 2.63], "Mo": [2.66, 2.67, 3.21]}}]}, {"minimum_eV": 0.0, "height_A": -3.15, "nearest_neighbours_A": {"Se": [2.49, 2.49, 2.49], "Mo": [3.15]}}], "higher_paths_tops_eV": [0.39]}, "structures": {"about": "Cartesian positions in Å, from r²SCAN+rVV10, of the guest and of 24 of the sheet's atoms about its way.", "cell": [[14.866, 8.583, 0.0], [-14.866, 8.583, 0.0], [0.0, 0.0, 17.0]], "empty": ["Mo 3.30 1.91 0.00", "Se -3.30 3.81 1.66", "Se -3.30 3.81 -1.66", "Mo 0.00 1.91 0.00", "Se 1.65 0.95 1.66", "Se 1.65 0.95 -1.66", "Mo -1.65 4.77 0.00", "Se 0.00 3.81 1.66", "Se 0.00 3.81 -1.66", "Mo 1.65 4.77 0.00", "Se 3.30 3.81 1.66", "Se 3.30 3.81 -1.66", "Mo 0.00 -3.81 0.00", "Mo -1.65 -0.95 0.00", "Se 0.00 -1.91 1.66", "Se 0.00 -1.91 -1.66", "Mo 1.65 -0.95 0.00", "Se 3.30 -1.91 1.66", "Se 3.30 -1.91 -1.66", "Se -3.30 -1.91 1.66", "Se -3.30 -1.91 -1.66", "Mo -3.30 1.91 0.00", "Se -1.65 0.95 1.66", "Se -1.65 0.95 -1.66"], "landing_from_above": ["Ta 0.00 1.91 3.23", "Mo 3.33 1.93 0.02", "Se -3.33 3.83 1.68", "Se -3.30 3.82 -1.65", "Mo 0.00 1.91 0.08", "Se 1.75 0.90 1.77", "Se 1.63 0.96 -1.59", "Mo -1.68 4.78 0.02", "Se 0.00 3.92 1.77", "Se 0.00 3.79 -1.59", "Mo 1.68 4.78 0.02", "Se 3.33 3.83 1.68", "Se 3.30 3.81 -1.65", "Mo 0.00 -3.82 -0.01", "Mo -1.65 -0.98 0.02", "Se 0.00 -1.94 1.68", "Se 0.00 -1.91 -1.65", "Mo 1.65 -0.98 0.02", "Se 3.32 -1.93 1.66", "Se 3.29 -1.90 -1.66", "Se -3.32 -1.93 1.66", "Se -3.29 -1.90 -1.66", "Mo -3.33 1.93 0.01", "Se -1.75 0.90 1.77", "Se -1.63 0.96 -1.59"], "deepest_minimum": ["Ta -1.32 2.52 0.00", "Mo 3.65 1.59 0.00", "Se -3.23 3.71 1.58", "Se -3.23 3.71 -1.58", "Mo 1.39 2.67 0.00", "Se 1.80 0.86 1.67", "Se 1.80 0.86 -1.67", "Mo -1.64 5.13 0.00", "Se 0.01 4.05 1.70", "Se 0.01 4.06 -1.70", "Mo 1.62 5.19 0.00", "Se 3.21 3.73 1.59", "Se 3.21 3.73 -1.59", "Mo -0.02 -3.77 0.00", "Mo -1.73 -1.04 0.00", "Se -0.03 -1.88 1.66", "Se -0.03 -1.88 -1.66", "Mo 1.67 -1.03 0.00", "Se 3.36 -1.94 1.65", "Se 3.36 -1.94 -1.65", "Se -3.41 -1.95 1.65", "Se -3.41 -1.95 -1.65", "Mo -3.69 1.60 0.00", "Se -1.88 0.82 1.74", "Se -1.88 0.82 -1.74"], "top_of_the_path": ["Ta -0.10 1.85 3.03", "Mo 3.34 1.93 0.01", "Se -3.34 3.84 1.70", "Se -3.30 3.80 -1.63", "Mo 0.08 1.95 0.11", "Se 1.80 0.90 1.78", "Se 1.64 0.96 -1.59", "Mo -1.69 4.77 0.04", "Se 0.03 3.97 1.78", "Se -0.01 3.80 -1.59", "Mo 1.69 4.79 0.01", "Se 3.34 3.84 1.66", "Se 3.30 3.81 -1.67", "Mo 0.00 -3.82 0.00", "Mo -1.65 -1.00 0.06", "Se 0.01 -1.95 1.71", "Se -0.01 -1.90 -1.63", "Mo 1.64 -0.99 0.04", "Se 3.33 -1.94 1.66", "Se 3.28 -1.90 -1.65", "Se -3.35 -1.97 1.67", "Se -3.28 -1.89 -1.65", "Mo -3.35 1.93 0.06", "Se -1.97 0.77 1.99", "Se -1.60 0.98 -1.49"]}, "notes_on_the_results": {"doubts": ["The top is a crossing of two electronic states, and not a smooth saddle. Other functionals would put that crossing elsewhere, so their single points there are probably too low."]}, "run_times": ["relaxation with r²SCAN+rVV10 in our DFT code (3 atoms): 7 s on 8 vCPUs (AMD EPYC).", "starting structures, relaxed by the learned potential PET-MAD-S 1.6 (81 atoms): 41 s on 4 vCPUs (AMD EPYC).", "r²SCAN+rVV10 relaxations in our DFT code, with searches for lower electronic states, 14 runs (81 to 82 atoms): 140 to 2,060 s each on 16 vCPUs (AMD EPYC, Intel Xeon).", "a search for resting places and paths, by the learned potential PET-MAD-S 1.6 (82 atoms): 1,009 s on 8 vCPUs (AMD EPYC).", "r²SCAN+rVV10 climbing elastic band in our DFT code, with a search for lower electronic states at its top, 6 runs (82 atoms): 1,881 to 4,760 s each on 16 vCPUs (AMD EPYC, Intel Xeon).", "single points in our DFT code, with searches for lower electronic states, by r²SCAN+rVV10, rev-vdW-DF2, RPBE, 5 runs (1 to 82 atoms): 84 to 1,367 s each on 16 vCPUs (AMD EPYC, Intel Xeon).", "HSE06+rVV10 single point in our DFT code, started from r²SCAN+rVV10's, with searches for lower electronic states, 3 runs (1 to 82 atoms): 16 to 92 s each on one H200.", "HSE06+rVV10 single point in our DFT code, started from r²SCAN+rVV10's, with searches for lower electronic states, 2 runs (81 to 82 atoms): 45 to 130 s each on one H100.", "single points in our DFT code, with searches for lower electronic states, by r²SCAN+rVV10 (81 atoms): 236 s on 16 vCPUs (Intel Xeon).", "r²SCAN+rVV10 relaxation of the solid metal in our DFT code (1 atoms): 20 s on 8 vCPUs (AMD EPYC)."]}